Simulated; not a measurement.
{"formula": "Mg2Si0.486Sn0.514", "space_group": "Fm-3m", "property": "random alloy", "of": {"alloy": "Mg2Si1-xSnx", "x": 0.514}, "method": {"name": "r²SCAN on a special quasirandom cell of 105 atoms, at 0 K and without the entropy of mixing; the gap is HSE06's without spin–orbit coupling, self-consistent on one k-point, plus what a dense mesh adds in the end members, and with degenerate band edges averaged", "program": "The DFT code, and icet 4.0 for the arrangement", "known_error": "In our tests on 27 semiconductors to which it gave under 1 eV, HSE06 missed the measured gap by 0.2 eV on average; in 15 alloys, mostly of tetrahedral semiconductors, its bowing was 0.2 eV off on average."}, "notes": ["The distances are means over each shared site's 8 nearest atoms.", "Our list of phases has no other structure of this formula, so none was compared."], "caution": "Some of these results are doubtful; see the notes after them.", "values": {"band_gap_eV": 0.48, "band_gap_with_spin_orbit_eV": 0.39, "gap_type": "indirect", "valence_top_at": "Γ", "conduction_bottom_at": "X", "bowing_at_this_x_eV": -0.43, "end_members_gaps_in_this_structure_eV": {"Mg2Si": 0.56, "Mg2Sn": 0.2}, "mixing_energy_meV_per_atom": 15.6, "interaction_parameter_eV_per_shared_site": 0.187, "formation_energy_eV_per_atom": -0.217, "density_g_per_cm3": 2.9, "volume_Å3_per_atom": 23.51, "volume_above_vegards_law_percent": 0.2, "mean_nearest_neighbour_distances_Å": {"Mg–Si": 2.79, "Mg–Sn": 2.89}}, "structure": {"cell": {"a": 6.558}, "sites": [["Mg", "8c", 0.25, 0.25, 0.25], [{"Si": 0.486, "Sn": 0.514}, "4a", 0, 0, 0]], "relaxed_in": "r²SCAN", "starting_structure": "one between the relaxed Mg2Si and Mg2Sn, both begun in the structure of Mg2Si, which is a measured one from the Crystallography Open Database"}, "ground_state": {"method": "r²SCAN", "program": "dft", "energy_above_hull_meV_per_atom": 16}, "notes_on_the_results": {"notes": ["The gap lies 0.1 eV above the line between the end members', and may be too wide by about as much, since so small a cell lacks the larger clusters that would narrow it. The bowing is in the same doubt.", "The gap with spin–orbit coupling is HSE06's, less the 0.09 eV that the coupling takes from r²SCAN's gap in this cell.", "The structure is the supercell's average, in Mg2Si's symmetry, and the atoms lie up to 0.16 Å from its sites. A learned potential took the relaxation's first steps, and DFT finished it.", "The formation energy is relative to hcp Mg, diamond Si and grey Sn."]}, "run_times": {"this_property": ["r²SCAN single point, 8 runs (3 atoms): from 3 s (8×8×8 k-mesh) to 10 s (280 k-points) on 4 vCPUs, summing to 40 s.", "r²SCAN relaxation, 2 runs (3 atoms, 4 steps): 5 s (7×7×7 k-mesh) and 5 s (6×6×6 k-mesh) on 4 vCPUs.", "r²SCAN relaxation (105 atoms, 2×2×2 k-mesh, 4 steps): 1.9 min on 16 vCPUs (AMD EPYC).", "r²SCAN single point with band energies, 10 runs (3 atoms): from 2 s (7×7×7 k-mesh, bands at 8 k-points) to 6 s (35 k-points, bands at 3 k-points) on 4 vCPUs, summing to 44 s.", "r²SCAN single point with band energies (105 atoms, 1 k-point, bands at 4 k-points): 33 s on 16 vCPUs (AMD EPYC).", "The learned potential PET-MAD, first guess at the structure, which DFT may not use (3 atoms): 9 s on 4 vCPUs (Intel Xeon).", "The learned potential PET-MAD, relaxations of the shaken end members, with the choice of their supercell (105 atoms): 63 s on 4 vCPUs (AMD EPYC).", "HSE06 single point with band energies, 4 runs (3 atoms, bands at 3 k-points): from 8 s (6×6×6 k-mesh) to 11 s (35 k-points) on 16 vCPUs (AMD EPYC), summing to 38 s.", "icet and the learned potential PET-MAD, search for a special quasirandom structure, and its relaxation to start DFT from (105 atoms): 44 s on 4 vCPUs (AMD EPYC).", "r²SCAN+SOC single point with band energies, 2 runs (3 atoms, 35 k-points, bands at 3 k-points): 8 to 9 s each on 4 vCPUs (AMD EPYC).", "r²SCAN+SOC single point with band energies (105 atoms, 1 k-point, bands at 2 k-points): 92 s on 16 vCPUs (AMD EPYC).", "HSE06 single point with unfolded bands (105 atoms, 1 k-point, bands at 2 k-points): 15 min on 32 vCPUs (AMD EPYC).", "Together these used 9.3 vCPU-hours.", "Its runs, timed or not, include those on its pure end members."]}}